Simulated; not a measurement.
{"formula": "In6PuO12", "space_group": "R-3", "property": "orbital make-up of the electronic states", "method": {"name": "r²SCAN+U (U = 1 eV on Pu), with Löwdin's projections of the states", "program": "dft", "known_error": "We haven't tested it with a U on an f shell, and without a U another choice of orbitals often changes a share by 10 to 60% of itself, and typically moves a centre by 0.1 eV, or by 0.3 for an early metal's d and 0.7 for a metal's p."}, "notes": ["The DFT code projects the states on free atoms' orbitals, made orthogonal by Löwdin's method, and our own script averages over energy, so counts and shares are approximate.", "A shell's centre is the mean energy of the middle 80% of its filled states, over all its element's atoms, and its marks are the means around their 10% and 90% points. Its count includes its share of the bonds, so a formally empty shell has one too.", "What a shell has below the lowest energy that is counted, as in the 2s bands of N, O and F, is left out, so its count can be short.", "Energies are from the valence-band top, and states are counted down to −12 eV, or −17 for In 5s. A shell may have gaps between its marks, so its centre is a mean and needn't be a level. Weight in a distant band can pull a mark far out, and the centre too.", "The U lowers the filled states of the shell that it acts on and raises the empty ones, so these figures depend on its size.", "In reality the 5f states of Pu are much changed by spin–orbit coupling and by correlation, which are left out, so their figures are only a rough guide.", "The shares of the highest filled and the lowest empty state are means over any states that are degenerate with them. Those within 0.3 eV can differ, since a flatter band nearby can outweigh that state.", "The rest of the states lies in shells that aren't named, such as most elements' outer s, or in no orbital, as between the atoms. Most metals' empty p shells aren't projected on, so their neighbours' counts and shares take in part of that weight.", "The d shell of Pu is wide enough to take in part of the neighbours' states, so its weight in the filled states can be too high.", "These states are calculated without spin–orbit coupling, which would split In 5p.", "The remaining notes are on the crystal's structure and ground state.", "r²SCAN+U can choose the wrong magnetic order, or give one to a crystal that really has none."], "caution": "The crystal's structure or ground state is in some doubt; see the notes after the results.", "structure": {"cell": {"a": 9.654, "c": 9.042}, "sites": [["In", "18f", 0.0285, 0.2459, 0.6404], ["Pu", "3a", 0, 0, 0], ["O", "18f", 0.0149, 0.1881, 0.878], ["O", "18f", 0.0182, 0.2156, 0.3927]], "relaxed_in": "r²SCAN+U (U = 1 eV on Pu)", "starting_structure": "a calculated one from the Alexandria database"}, "values": {"filled_shells": {"In 5s": {"electrons_per_atom": 0.5, "centre_eV": -5.2, "lower_mark_eV": -6.6, "upper_mark_eV": -3.3}, "In 5p": {"electrons_per_atom": 0.7, "centre_eV": -3.41, "lower_mark_eV": -4.7, "upper_mark_eV": -1.8}, "Pu 6d": {"electrons_per_atom": 1.6, "centre_eV": -3.84, "lower_mark_eV": -5.4, "upper_mark_eV": -1.8}, "Pu 5f": {"electrons_per_atom": 4.7, "centre_eV": -1.92, "lower_mark_eV": -3.7, "upper_mark_eV": -0.4}, "O 2p": {"electrons_per_atom": 4.8, "centre_eV": -2.51, "lower_mark_eV": -4.9, "upper_mark_eV": -0.9}}, "shares_within_0.3_eV_of_the_valence_band_top_percent": {"Pu 5f": 48, "O 2p": 48, "In 5p": 1, "the rest": 3}, "shares_within_0.3_eV_of_the_conduction_band_bottom_percent": {"Pu 5f": 79, "O 2p": 17, "In 5p": 1, "In 5s": 1, "the rest": 2}, "shares_of_the_highest_filled_state_percent": {"O 2p": 54, "Pu 5f": 42, "In 5p": 1, "the rest": 3}, "shares_of_the_lowest_empty_state_percent": {"Pu 5f": 81, "O 2p": 14, "In 5p": 2, "In 5s": 2, "the rest": 2}, "other_spins_edge_below_the_valence_band_top_eV": 0.61, "other_spins_edge_above_the_conduction_band_bottom_eV": 0.7, "top_and_bottom_have_opposite_spins": false}, "ground_state": {"method": "r²SCAN+U", "program": "dft", "energy_above_hull_meV_per_atom": 67, "magnetic_order": "ferromagnetic", "kind_of_order_is_decided_in_this_method": false}, "notes_on_the_results": {"notes": ["The remaining notes are on the crystal's structure and ground state.", "The ground state's moments on plutonium are the spins alone, without the orbital moments that spin–orbit coupling brings. The real moments on plutonium, and their order, may be quite different, or they may vanish.", "The magnetic order is undecided, since the lowest states are too close to rank with confidence.", "The gap depends on the order: in r²SCAN+U and on the same k-points, another state, with opposed spins and no net moment, has a gap that is 0.09 eV wider.", "An order of the f orbitals shifts atoms by up to 0.02 Å, which is averaged out in the structure that is given.", "The electrons with a U may settle in several states, and this is the lowest that a search found in this cell."]}, "run_times": {"this_property": ["r²SCAN+U single point with density of states (19 atoms, 4×4×4 k-mesh, 9×9×9 k-mesh for the density of states, spin-polarised): 2.8 min on 16 vCPUs (Intel Xeon)."]}}